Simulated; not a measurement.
{"formula": "Ba3Bi2TeO9", "space_group": "P-3c1", "property": "a U for most anions' p and metals' d shells, and the gap", "method": {"name": "ACBN0, starting from the crystal as relaxed in r²SCAN", "program": "Octopus 16.4; Quantum ESPRESSO 7.5", "run_in": "PBEsol+U by ACBN0", "as_run": ["Octopus calculated a U, less its J, for each shell below, from its own orbitals and occupations by ACBN0, self-consistently in PBEsol, without spin or spin–orbit coupling and with no atom moved."], "by_quantity": ["band gap: PBEsol with ACBN0's U's"], "in_general": "ACBN0 gives most anions' p shells and most metals' filled or filling d shells a U, from their Hartree–Fock energy, self-consistently in PBEsol without spin–orbit coupling. Its orbitals aren't orthogonalised, which can change gaps by 1 eV. A magnet starts from its ground state's order, and its orbitals' states aren't searched. On 67 crystals, four magnetic, our tests missed measured gaps by 0.5 eV on average, and by up to 2.4. Octopus calculates the U's and the bands, and Quantum ESPRESSO checks the gap with the same U's. Our own scripts read the gaps from them."}, "notes": ["Octopus calculated a U, less its J, for each shell below, from its own orbitals and occupations by ACBN0, self-consistently in PBEsol, without spin or spin–orbit coupling and with no atom moved.", "The band edges were sought on the k-mesh, and at the ground state's own edges and nearest valleys."], "structure": {"cell": {"a": 6.212, "c": 14.819}, "sites": [["Ba", "2a", 0, 0, 0.25], ["Ba", "4d", "1/3", "2/3", 0.081], ["Bi", "4d", "1/3", "2/3", 0.3324], ["Te", "2b", 0, 0, 0], ["O", "6f", 0.4459, 0, 0.25], ["O", "12g", 0.0759, 0.2857, 0.9248]], "relaxed_in": "r²SCAN", "starting_structure": "a measured one from the Crystallography Open Database"}, "values": {"band_gap_by_ACBN0_in_eV": 2.77, "mean_U_of_the_most_electronegative_anion's_p_shell_by_ACBN0_in_eV": 7.1}, "notes_on_the_results": {"notes": ["Hubbard U: Bi 5d 15.49, O1 2p 7.06, O2 2p 7.08 and Te 5p 0.53 eV. No other shell gets one. A state counts towards a U by its share on that shell, so the U is smaller, often by half, where the shell's band mixes with another.", "Band gap: those U's give 2.77 eV (Quantum ESPRESSO, which checks it, gives 2.78 eV). It is indirect, and the least direct one is 2.88 eV. In plain PBEsol, on the same structure, the gap is 2.20 eV."]}, "run_times": {"this_calculation": ["Octopus, PBEsol ACBN0 self-consistent DFT+U ground state with a second run without U (30 atoms, 32 k-points, 38×38×88 real-space grid): 2.9 h on 32 vCPUs (Intel Xeon)."]}}